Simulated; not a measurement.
{"formula": "KFePdO4", "space_group": "P2/m", "property": "magnetic ground state among collinear orders", "method": {"name": "r²SCAN+U (U = 2.5 eV on Fe)", "program": "dft", "known_error": "On oxides and halides with a U in our tests, it told rightly whether a magnet has a net moment or is an antiferromagnet in 158 of 184, missed measured ordered moments by 0.3 μB on average, and gave an order to 10 of 11 that really have none. Its competing phases and elements may have used any of our builds. Put on one zero, their energies agreed within 0.13 meV per atom in nine of ten, but about one magnetic run in fifty ended in another state."}, "notes": ["The moments are spins alone, and a site's is that within a sphere whose radius is about 0.4 of its atom's shortest bond.", "A label such as O1 counts that element's sites, in the structure's order.", "In our tests on oxides, the gap in r²SCAN with a U missed measured ones by 0.5 eV on average, and was about as often too wide as too narrow."], "caution": "Some of these results are doubtful; see the notes after them.", "structure": {"cell": {"a": 5.227, "b": 3.055, "c": 6.494, "beta": 106.03}, "sites": [["K", "1a", 0, 0, 0], ["Fe", "1g", 0.5, 0, 0.5], ["Pd", "1f", 0, 0.5, 0.5], ["O", "2m", 0.2159, 0, 0.6631], ["O", "2n", 0.2748, 0.5, 0.3341]], "relaxed_in": "r²SCAN+U (U = 2.5 eV on Fe)", "starting_structure": "a calculated one, made by putting other elements into a structure from the Materials Project or the Crystallography Open Database and relaxing it with the learned potential PET-OMat"}, "values": {"magnetic_order": "antiferromagnetic", "kind_of_order_is_decided_in_this_method": true, "net_moment_μB_per_formula_unit": 0.0, "site_moments_μB": {"Fe": [4.02, -4.02], "O1": [0.11, -0.11], "O2": [0.22, -0.22]}, "list_of_orders": [{"order": "the ground state's order (spins opposed in none of the Fe–Fe pairs at 3.06 Å, all at 5.23 Å and none at 6.49 Å)", "energy_meV_per_magnetic_atom": -3.9}, {"order": "spins opposed in none of the Fe–Fe pairs at 3.06 Å, all at 5.23 Å and half at 6.49 Å", "energy_meV_per_magnetic_atom": -3.7}, {"order": "spins opposed in none of the Fe–Fe pairs at 3.06 Å, all at 5.23 Å and all at 6.49 Å", "energy_meV_per_magnetic_atom": -3.6}, {"order": "spins opposed in none of the Fe–Fe pairs at 3.06 Å, none at 5.23 Å and all at 6.49 Å", "energy_meV_per_magnetic_atom": -0.3}, {"order": "parallel spins", "energy_meV_per_magnetic_atom": 0}, {"order": "spins opposed in all of the Fe–Fe pairs at 3.06 Å, none at 5.23 Å and all at 6.49 Å", "energy_meV_per_magnetic_atom": 3.9}]}, "ground_state": {"method": "r²SCAN+U", "program": "dft", "energy_above_hull_meV_per_atom": 0}, "notes_on_the_results": {"notes": ["By their coarse meshes of k-points, the list's energies can be several meV off.", "The crystal's relaxation began in space group P-1 with 7 atoms in the primitive cell, and ended within 0.03 Å of the higher symmetry of space group P2/m.", "Spins are parallel out to 3.06 Å, and opposed in all of the Fe–Fe pairs at 5.23 Å and in all at 6.05 Å. The spins form alternating (100) layers, 5.0 Å apart.", "This is the lowest state found from 11 collinear starts. The list's distances and energies, per Fe, are from rougher runs with fewer k-points, on the structure relaxed from parallel spins. With the two compared states relaxed and with the full k-points, this state lies 3.8 meV per Fe below parallel spins. The list leaves out further states, from +0.7 up."]}}